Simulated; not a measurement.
{"formula": "VCrFe14", "space_group": "Cmmm", "property": "magnetic ground state among collinear orders", "method": {"name": "r²SCAN", "program": "dft", "known_error": "On metals of V to Ni other than oxides and halides in our tests, it told rightly whether a magnet has a net moment or is an antiferromagnet in 82 of 96, made strong magnets' net moments 14% too large on average, and gave moments to 13 of 22 that have no magnetic order. Its competing phases and elements may have used any of our builds. Put on one zero, their energies agreed within 0.13 meV per atom in nine of ten, but about one magnetic run in fifty ended in another state."}, "notes": ["The moments are spins alone, and a site's is that within a sphere whose radius is about 0.4 of its atom's shortest bond.", "A label such as Fe1 counts that element's sites, in the structure's order.", "Moments that are too large can reverse the polarisation's sign, as they do in iron.", "r²SCAN puts the magnetic metals Cr, Fe and Co too low in energy beside many of their compounds, so one that has been made can seem unstable, most of all where that element is among its competing phases.", "In our tests r²SCAN made most magnetic metals' net moments too large, a few by over half. A weak moment can be several times too large, and even a large one may not be real."], "caution": "Some of these results are doubtful; see the notes after them.", "structure": {"cell": {"a": 5.846, "b": 8.044, "c": 8.034}, "sites": [["V", "2a", 0, 0, 0], ["Cr", "2b", 0.5, 0, 0], ["Fe", "2c", 0.5, 0, 0.5], ["Fe", "2d", 0, 0, 0.5], ["Fe", "4e", 0.25, 0.25, 0], ["Fe", "4f", 0.25, 0.25, 0.5], ["Fe", "8n", 0, 0.2507, 0.2503], ["Fe", "8o", 0.2484, 0, 0.2519]], "relaxed_in": "r²SCAN", "starting_structure": "a calculated one from the Alexandria database"}, "values": {"magnetic_order": "ferrimagnetic", "kind_of_order_is_decided_in_this_method": true, "net_moment_μB_per_formula_unit": 30.69, "magnetisation_T": 1.89, "site_moments_μB": {"V": -1.7, "Cr": -2.53, "Fe1": 2.82, "Fe2": 2.8, "Fe3": 2.54, "Fe4": 2.74, "Fe5": 2.68, "Fe6": 2.63}, "spin_polarisation_at_fermi_level_percent": -8, "list_of_orders": [{"order": "the ground state's order (spins opposed in none of the Fe2–Fe6 pairs at 2.47 Å, none of the Fe1–Fe6 pairs at 2.48 Å, none of the Fe4–Fe5 pairs at 2.48 Å, all of the Fe3–V pairs at 2.49 Å and none of the Fe3–Fe5 pairs at 2.49 Å)", "energy_meV_per_magnetic_atom": 0}, {"order": "spins opposed in none of the Fe2–Fe6 pairs at 2.47 Å, none of the Fe1–Fe6 pairs at 2.48 Å, half of the Fe4–Fe5 pairs at 2.48 Å, all of the Fe3–V pairs at 2.49 Å and none of the Fe3–Fe5 pairs at 2.49 Å", "energy_meV_per_magnetic_atom": 87}, {"order": "spins opposed in all of the Fe2–Fe6 pairs at 2.47 Å, none of the Fe1–Fe6 pairs at 2.48 Å, none of the Fe4–Fe5 pairs at 2.48 Å, all of the Fe3–V pairs at 2.49 Å and none of the Fe3–Fe5 pairs at 2.49 Å", "energy_meV_per_magnetic_atom": 103}]}, "ground_state": {"method": "r²SCAN", "program": "dft", "energy_above_hull_meV_per_atom": 30}, "notes_on_the_results": {"notes": ["By their coarse meshes of k-points, the list's energies can be several meV off.", "The polarisation is averaged over about 0.1 eV, and is negative since it favours the minority spin.", "Spins are parallel out to 2.47 Å, and opposed in all of the Cr–Fe3 pairs at 2.49 Å and in none of the Fe1–Fe4 pairs at 2.49 Å.", "This is the lowest state found from 87 collinear starts. The list's distances and energies, per V or Cr or Fe atom, are from rougher runs with fewer k-points, on the structure relaxed from parallel spins. Some spins of a parallel start turned over by themselves, so there is no relaxed parallel state to compare with. The list leaves out further states, from +104 up."]}}